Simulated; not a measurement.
{"fragment": "SiO", "formula": "SiO", "face": "IrSi(011)", "about": "Part of a survey of atoms and small clusters of C, B, Si and P, some with N or O, which a precursor or co-reactant might leave in the thermal atomic layer deposition of IrSi on itself. The slab was cut from the crystal at rev-vdW-DF2's lattice (a = 5.556, b = 3.295, c = 6.265 Å), and is 7.4 Å thick, with its lowest 50% of atoms held and Si outermost. In rev-vdW-DF2 it had the lowest surface energy, by only 1 to 3%, of 38 endings of 9 low-index faces that aren't polar, each in its smallest cell, at chemical potentials midway between those of the film's equilibria with its two neighbouring solids. In rev-vdW-DF2's tests of this slab with Cl, CO and an adatom, a finer k-mesh than the energies' moved an energy of adsorption by up to 0.03 eV (1.6%), and more held layers by 0.07 eV (4.1%), where the percentages are of those energies' mean size.", "method": "Plane-wave PAW DFT. rev-vdW-DF2 made the structures and vibrations, from starts that learned potentials proposed, and r²SCAN+rVV10, optB88-vdW and RPBE are single points on those structures. optB88-vdW is close kin to rev-vdW-DF2, so their agreement shows little, and RPBE has no dispersion, so it binds large fragments too weakly. A star marks what is adsorbed. Each fragment is alone in its cell on a clean face, where a film that grows is crowded and rough. Energies are electronic, with no zero-point energy unless they say so. The slab is Ir48Si48, with its lowest 48 atoms held, in a cell of 1.57 nm² by 22.5 Å, with a dipole correction. Its k-mesh is 2×2 shifted for structures and 2×2 shifted for energies, which are extrapolated from a Gaussian smearing of 0.2 eV. Each energy had a search for lower electronic states. rev-vdW-DF2's also tested for a magnet, and the other methods have spin only where it found one. Free molecules and solids were relaxed in rev-vdW-DF2 too, in cells and meshes of their own, and each method has one cutoff for them and the slab. Atoms count as bonded within 1.22 times the sum of their covalent radii plus 0.1 Å, and hollows of different stacking aren't told apart. Wavenumbers are with the slab held still, so by the reduced mass the stretch of a bond to one of its atoms is too low, by up to about half where that atom is much the lighter.", "search": "The learned potential PET-MAD relaxed 40 starts, which were made by docking it at random sites. It then tried 16 changes to the lowest. Another learned potential relaxed 48 more starts. DFT relaxed 3 of the proposed structures.", "known_errors": ["Against 9 binding energies of H, O and small molecules on Ru, Rh and Ir, derived from measurements, the mean absolute error was 0.33 eV (29% of the mean size) in rev-vdW-DF2, 0.49 (43%) in r²SCAN+rVV10, 0.33 (29%) in optB88-vdW and 0.29 (25%) in RPBE. In rev-vdW-DF2, all of them were too strong. RPBE's error is mostly that of NH₃ and two alkanes, which it binds too weakly or not at all. In rev-vdW-DF2, 7 differences between them of over 0.2 eV (0.61 on average) were 25% off, and 100% had the right sign. So rev-vdW-DF2 missed our pass mark (0.2 eV and 25%, with differences under 50% off and 85% right in sign). Trends between faces are barely tested. No measured case had a halogen, a precursor or a large ligand, or was on Mo or a compound.", "No measured case had B, Si, P, a bare cluster or a C–C scission, and the error in an energy of formation grows with each atom.", "A random 75 early fragments were searched again, about three times as hard and from another seed. In rev-vdW-DF2 that found a state over 0.1 eV lower (3% of a mean formation energy) in 6 of them, by at most 0.8 eV. The larger ones among them had had about 50 to 65 starts on PET-MAD, where later ones have 112."], "adsorption_energy_eV": {"reaction": "SiO(g) → SiO*", "rev-vdW-DF2": -3.22, "r²SCAN+rVV10": -3.67, "optB88-vdW": -3.15, "RPBE": -2.66, "range": "1.01 eV, 32% of their mean size (0.52 eV without RPBE)", "signs": "agree"}, "formation_energy_eV": {"reaction": "H2O(g) + SiH4(g) → SiO* + 3 H2(g)", "rev-vdW-DF2": -1.92, "r²SCAN+rVV10": -1.91, "optB88-vdW": -1.92, "RPBE": -1.3, "range": "0.62 eV, 35% of their mean size (0.01 eV without RPBE)", "signs": "agree"}, "desorption": {"about": "Whole, by detailed balance with an ideal gas, assuming that every collision sticks with no barrier, on 15 sites a nm². It may react sooner. The adsorbate's atoms vibrate harmonically on a rigid slab, with imaginary modes and those under 50 cm⁻¹ raised to that, which understates the entropy of what is loosely bound.", "°C": [200, 300, 400], "rev-vdW-DF2_zero_point_change_on_adsorbing_eV": 0.06, "free_energy_of_adsorption_at_10_Pa_eV": {"rev-vdW-DF2": [-1.96, -1.7, -1.45], "r²SCAN+rVV10": [-2.4, -2.15, -1.9], "optB88-vdW": [-1.89, -1.63, -1.38], "RPBE": [-1.4, -1.14, -0.89]}, "log10_rate_constant_per_s": {"rev-vdW-DF2": [-16.8, -10.9, -6.8], "r²SCAN+rVV10": [-21.5, -14.8, -10.2], "optB88-vdW": [-16.0, -10.3, -6.3], "RPBE": [-10.8, -6.0, -2.6], "range": [10.7, 8.8, 7.6], "range_without_RPBE": [5.5, 4.5, 3.9]}}, "in_rev-vdW-DF2": {"bonded": "O to 1 Si; Si to 2 Ir and 1 Si", "bonds_to_the_slab_Å": {"O1–Si(s)": [1.71], "Si2–Ir(s)": [2.37, 2.42], "Si2–Si(s)": [2.62]}, "own_bonds_Å": {"O1–Si2": 1.69}, "bader_charge_e": -0.19, "bader_charges_e": {"O1": -1.59, "Si2": 1.4}, "work_function_eV": {"clean": 4.95, "with_it": 5.03}, "d_band_centre_of_the_bonded_atoms_when_clean_eV": -2.11, "largest_move_of_a_slab_atom_Å": 0.27, "wavenumbers_cm-1": "150 223 252 282 541 721", "poses_and_their_eV_above_it_on_the_structures_mesh": [["O to 1 Si; Si to 2 Ir and 1 Si", 0.0], ["O to 1 Si; Si to 2 Ir and 1 Si", 0.14], ["O to 1 Si; Si to 3 Ir and 2 Si", 0.19]], "structure_Å": "O1 0.00 0.00 1.70; Si2 1.59 0.40 1.28; Si(s) -0.79 0.25 0.20; Ir(s) 1.17 1.49 -0.78; Ir(s) 3.18 -0.45 -0.33"}, "run_times": ["a search for a fragment's poses with the learned potential PET-MAD (98 atoms): 290 s on 16 vCPUs (Intel Xeon).", "relaxations with a learned potential, and not DFT (98 atoms): 10 s on one shared H100.", "rev-vdW-DF2 relaxation of a slab, 4 runs (96 to 98 atoms): 55 to 247 s each on 16 vCPUs (AMD EPYC, Intel Xeon).", "rev-vdW-DF2 single point on a slab, with a search for lower electronic states, 3 runs (96 to 98 atoms): 24 to 241 s each on 16 vCPUs (AMD EPYC).", "r²SCAN+rVV10 single point on a slab, with a search for lower electronic states, 2 runs (96 to 98 atoms): 126 to 193 s each on 16 vCPUs (AMD EPYC).", "optB88-vdW single point on a slab, with a search for lower electronic states, 2 runs (96 to 98 atoms): 24 to 56 s each on 16 vCPUs (AMD EPYC, Intel Xeon).", "RPBE single point on a slab, with a search for lower electronic states, 2 runs (96 to 98 atoms): 21 to 22 s each on 16 vCPUs (AMD EPYC).", "rev-vdW-DF2 force constants of an adsorbate by finite differences in the DFT code (98 atoms): 237 s on 16 vCPUs (AMD EPYC)."]}